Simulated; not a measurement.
{"material": "amorphous Hf₇₀Ba₁₈Ti₁₂ oxide", "nominal_atomic_percent": {"Ba": 6.38, "Hf": 24.82, "O": 64.54, "Ti": 4.26}, "how_its_cells_were_made": "The learned potential PET-MAD-S 1.6 cooled 6 melts of about 100 atoms (starting temperature 4300 to 4500 K) at 95 to 99 K/ps, with its pressure corrected to DFT's, to 45% of their starting temperature, and then to 300 K in a few ps. VASP, in r²SCAN+rVV10 without spin, then relaxed each glass's atoms and volume at 0 K. Springs kept the hot anions from pairing. So fast a quench leaves more disorder than a real glass has, and the composition may really crystallise or unmix.", "cell": "Number 3 of 6. One cell's values scatter about the glass's.", "atoms_in_the_cell": {"Ba": 6, "Hf": 24, "O": 64, "Ti": 5}, "structure": {"method": "A learned potential's quench, last relaxed in r²SCAN+rVV10 by our DFT code.", "cubic_cell_side_angstrom": 10.979, "positions_angstrom": {"Ba": [[1.39, 1.31, 7.58], [9.67, 7.37, 3.2], [10.64, 3.33, 3.57], [7.79, 4.15, 1.04], [6.32, 8.81, 0.91], [8.92, 3.3, 8.32]], "Hf": [[4.5, 6.74, 6.75], [2.61, 4.67, 4.87], [8.7, 10.86, 9.38], [7.6, 5.87, 6.23], [6.07, 0.44, 7.32], [3.12, 2.76, 1.4], [3.25, 1.54, 4.42], [3.41, 9.77, 6.59], [10.4, 9.12, 6.86], [1.16, 8.54, 0.91], [5.64, 6.2, 3.54], [8.67, 0.5, 1.83], [0.36, 1.74, 0.08], [0.38, 5.25, 0.41], [4.57, 3.68, 9.38], [3.22, 8.94, 3.37], [10.87, 6.04, 6.25], [5.95, 0.81, 3.22], [6.02, 1.09, 10.44], [1.95, 7.61, 8.5], [9.36, 7.06, 9.46], [6.68, 9.12, 4.8], [8.86, 0.44, 5.31], [7.03, 3.06, 4.88]], "O": [[0.55, 3.32, 9.67], [3.99, 7.17, 2.72], [5.17, 2.41, 4.45], [8.48, 9.3, 5.73], [9.78, 2.07, 1.27], [2.38, 10.59, 4.45], [1.91, 8.95, 10.05], [9.28, 9.07, 8.61], [4.85, 2.56, 0.15], [0.38, 10.68, 1.2], [5.08, 9.92, 3.62], [1.63, 1.51, 2.89], [6.37, 6.81, 7.74], [10.79, 7.87, 5.43], [3.42, 4.5, 0.11], [1.07, 8.87, 2.98], [4.43, 5.44, 5.13], [1.52, 5.92, 9.59], [6.74, 0.72, 5.32], [10.1, 0.37, 3.54], [6.42, 4.59, 9.78], [9.26, 5.63, 5.12], [1.49, 9.32, 7.24], [8.14, 0.69, 7.43], [6.61, 10.56, 9.12], [7.5, 7.13, 10.23], [5.56, 9.62, 6.52], [2.99, 9.44, 1.39], [8.97, 6.04, 7.65], [10.1, 5.23, 1.9], [0.25, 4.21, 7.17], [3.78, 8.18, 7.93], [0.9, 5.49, 4.53], [6.64, 0.53, 1.35], [2.35, 1.22, 10.95], [6.18, 7.19, 5.42], [7.59, 2.14, 3.05], [3.96, 0.72, 6.2], [3.36, 10.75, 8.6], [4.42, 5.51, 8.45], [2.91, 3.32, 8.31], [9.7, 5.2, 10.17], [2.12, 2.83, 5.42], [0.01, 7.34, 7.98], [3.09, 3.9, 3.09], [6.97, 4.07, 6.64], [1.16, 3.44, 1.11], [7.06, 4.85, 4.04], [6.95, 7.73, 3.19], [8.91, 2.44, 5.41], [2.26, 6.03, 6.92], [7.92, 1.68, 10.26], [8.68, 10.16, 0.34], [5.48, 5.4, 1.71], [10.56, 7.53, 0.12], [4.65, 7.05, 10.68], [4.75, 10.54, 10.87], [10.5, 0.84, 9.46], [7.74, 10.41, 3.42], [5.5, 2.02, 8.57], [3.56, 8.18, 5.3], [4.12, 1.31, 2.49], [10.56, 0.04, 6.27], [1.89, 6.62, 1.16]], "Ti": [[1.48, 4.42, 8.5], [5.98, 6.31, 9.45], [3.85, 6.08, 0.99], [0.81, 10.86, 3.0], [3.09, 10.51, 10.38]]}}, "density": {"method": "The volume that VASP's r²SCAN+rVV10 gave after the learned potential's quench.", "known_error": "It was 4% from the measured density (root mean square) in 45 oxide glasses and dense films.", "g_per_cm3": 7.99}, "thermal_conductivity": {"method": "Calculated by the harmonic theory of Allen and Feldman, in r²SCAN+rVV10 without spin, by our plane-wave PAW DFT code. That relaxed the cell's atoms again at its volume, to 0.003 eV/Å, and found its force constants by perturbation theory, at 500 eV and Γ. They were interpolated to 4×4×4 wavevectors, with the long-ranged forces of the Born charges. A mode's diffusivity sums its couplings to the others by the heat flux, and we gave that sum's delta function a Gaussian's standard deviation of 1.1 meV, which is four spacings of the lower half of the modes. The modes have Bose–Einstein statistics, and the structure is frozen at every temperature. Anharmonicity, the long free paths of sound waves, any electrons' heat and a film's interfaces are left out.", "known_error": "It usually reads low, and it failed its check on films. For about 55 bulk oxide glasses at room temperature, it gave a median 0.8 of the measured value, and 0.65 to 1.1 for eight in ten. About a quarter of those were measured as diffusivities, which we multiplied by our own heat capacities. For 19 oxide and nitride films the median was 0.8 too, but that range was 0.5 to 1.6, and it predicted the changes between one laboratory's films no better than assuming none. In–Zn and In–Ga–Zn oxides read 0.45 to 0.75, and no oxide of Hf or Zr could be checked. Other temperatures are nearly unchecked, and the cold values can be much lower still, as Si₃N₄'s was at 100 K.", "at_300_k_w_per_m_k": 0.707, "along_x_y_and_z_at_300_k_w_per_m_k": [0.715, 0.669, 0.738], "by_temperature_w_per_m_k": {"100 K": 0.364, "150 K": 0.491, "200 K": 0.587, "250 K": 0.657, "300 K": 0.707, "400 K": 0.77, "500 K": 0.806, "600 K": 0.827}}, "dielectric_response": {"method": "Perturbation theory in r²SCAN+rVV10 by our DFT code, on a shifted 2×2×2 mesh, with the ions' part from the harmonic modes at Γ. One soft mode can dominate that part in a cell.", "known_error": "These weren't themselves checked against measurements. In 356 oxide cells both constants were a median 2% above those of a method in VASP, whose static constant erred by about 25% against measured oxides. That one was 1.6 to 1.8 times too high for five of nine films with much La or Zr, and only 0.4 to 0.6 of the four highest measured constants, those of Nb₂O₅, SrTa₂O₆, LaLuO₃ and a bismuth borate.", "electronic_dielectric_constant": 4.25, "static_dielectric_constant": 24.0, "mean_born_charges_e": {"Ba": 2.86, "Hf": 4.95, "O": -2.47, "Ti": 4.35}}, "run_times": ["r²SCAN+rVV10 relaxation, perturbation theory with a field and Allen–Feldman sums in our DFT code (99 atoms): 827 s on 16 vCPUs (AMD EPYC)."]}